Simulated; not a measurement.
{"material": "amorphous SiTiO₄ on monolayer WS₂", "family": "amorphous insulators on monolayer channels", "design": {"channel": "WS2", "host": "Si", "guest": "Ti", "share": 0.5, "nitrogen": 0}, "what": "band alignment of amorphous SiTiO₄ and monolayer WS₂, as the mean of 16 stacks", "method": "A stack is periodic, with one perfect trigonal prismatic sheet of 12 formula units between the two faces of a film of the insulator. The film was melted and quenched alone by the learned potential PET-MAD, with every mass set to 25 u, and four hydrogens on each face, which extra anions balance (two H₂O in an oxide). Restraints kept it within 21 Å, the anions apart, and each hydrogen on an anion near its face. That potential, with D3's dispersion, laid the sheet on the film and set the stack's height. Then r²SCAN+rVV10 relaxed its atoms for up to about eight steps at Γ, and r²SCAN at one other k-point lined up the sheet and the film's middle by the potentials at their atoms. The insulator's edges are medians over 6 cells of the glass alone, which PET-MAD quenched and r²SCAN relaxed. They are from PBE0 with 1/ε∞ of exact exchange, in one snapshot of PET-MAD's zero-point and 300 K vibrations. The sheet is cut from the 2H crystal, as r²SCAN+rVV10 relaxes that. Its edges are the free sheet's in HSE06, each moved as spin–orbit coupling moves r²SCAN's. The code is our DFT code, but for the crystal, the spin–orbit shifts and the glass's ε∞, which are VASP's. The optical permittivity is from r²SCAN in VASP.", "check_against_measurements": {"summary": "This method failed its check, against 20 barriers for holes by photoemission on MoS₂ and WS₂ of one or more layers. A change of insulator was 1.31 eV off (root mean square), where 0.5 was allowed and predicting no change gives 1.28. The values were 1.0 eV off, and the worst, one each of TiO₂ and ZnO, 2.5 eV. Three changes of channel on silica were 0.95 eV off, against 0.57. Six conduction edges by internal photoemission were from 0.4 eV too low to 1.4 eV too high. These figures are from before hydrogen was tethered to the anions in the melt. The channel's gap, which the barrier for electrons subtracts, is unchecked, as are the density, the permittivity and the bonds.", "properties": {}}, "caveats": ["The barriers rest on the dipoles of the film's faces, which the potential and the assumed amount of hydrogen set, and the standard errors leave that out. The potential feels no long-range field, and nothing keeps a film unpolarised. So a stack's barriers are for the film's middle, between faces whose own can differ by 2 eV. An insulator that is grown on a sheet may meet it quite differently, and its screening of the sheet's gap isn't included.", "A stack has a gap if r²SCAN gives it over 0.3 eV at its one k-point. The others are averaged in, and the mean is unsound if they are the majority.", "By our own rule, a cell is partly crystallised if its cations' strongest Bragg peak is over half a perfect crystal's. Glassy ones have 0.15 to 0.4 of it, and some lie between.", "The hybrid's gaps of these glasses can miss those of real films by about 2 eV either way. Silica's is 9.9 eV against a measured 8.9 (Afanas'ev and Stesmans, 2000).", "The quick quench leaves defects in some films, such as molecules of water, or silicon with under four anions."], "against_photoemission": "This very pair wasn't compared. In the check's SiO₂ on monolayer WS₂, the barrier for holes is 0.97 eV above one group's measured value. In the check's SiO₂ on multilayer WS₂, the insulator's conduction edge over the channel's valence edge is 0.59 eV above one group's measured value, and the barrier for holes is 0.85 eV above one group's measured value. This design may miss by another amount.", "percent_of_stacks_with_a_gap": 100.0, "channel_gap_ev": 2.09, "values": {"electron_barrier_ev": 0.692, "hole_barrier_ev": 3.798, "insulator_gap_ev": 6.58, "density_g_cm3": 2.429, "optical_permittivity": 2.849}, "standard_errors_of_sampling": {"electron_barrier_ev": 0.142, "hole_barrier_ev": 0.146, "insulator_gap_ev": 0.156, "density_g_cm3": 0.047, "optical_permittivity": 0.031}, "standard_deviation_between_stacks_ev": 0.476, "with_the_glass_edges_from": {"r2scan": {"electron_barrier_ev": -0.444, "hole_barrier_ev": 2.273}, "hse06": {"electron_barrier_ev": 0.086, "hole_barrier_ev": 3.019}, "dielectric_dependent_pbe0_at_rest": {"electron_barrier_ev": 0.816, "hole_barrier_ev": 4.069}}, "partly_crystallised_but_counted_with_the_rest": {"stacks": "0 of 16", "cells_of_the_glass": "0 of 6"}, "estimate_for_four_sheets": {"how": "No such stack was calculated. Four free sheets' edges are placed by the potentials at their outermost sheet's atoms, in the monolayer's line-up. They are from a 6×6 k-mesh, which can widen the gap by about 0.1 eV.", "electron_barrier_ev": 0.727, "hole_barrier_ev": 4.179, "channel_gap_ev": 1.674}, "definitions": "The barrier for holes is the channel's valence edge less the insulator's, and that for electrons is the insulator's conduction edge less the channel's. By our own rule, the glass's valence edge passes over one filled level for every 20 anions, which in oxides usually puts it 0.2 to 0.7 eV under the highest, and with nitrogen can put it further. Its conduction edge passes over up to as many empty levels that are spread over fewer than ten atoms.", "run_times": ["r²SCAN and HSE06 on the channel in our DFT code, 2 runs (3 to 12 atoms): 22 to 28 s each on 16 vCPUs (AMD EPYC, Intel Xeon).", "melt, quench and vibrations of the glass with PET-MAD, 6 runs (108 atoms): 1,523 to 1,794 s each on 4 vCPUs (AMD EPYC).", "r²SCAN relaxation of the glass in our DFT code, 6 runs (108 atoms): 120 to 545 s each on 16 vCPUs (AMD EPYC, Intel Xeon).", "levels of the glass in our DFT code, once with HSE06 and twice with dielectric-dependent PBE0, 6 runs (108 atoms): 301 to 599 s each on 16 vCPUs (AMD EPYC, Intel Xeon).", "melt and quench of the film with PET-MAD, 16 runs (132 atoms): 2,053 to 3,005 s each on 4 vCPUs (AMD EPYC).", "relaxation of the sheet on the film with PET-MAD and D3, 16 runs (168 atoms): 246 to 609 s each on 4 vCPUs (AMD EPYC, Intel Xeon).", "r²SCAN+rVV10 relaxation of the stack in our DFT code, 16 runs (168 atoms): 70 to 184 s each on 16 vCPUs (AMD EPYC, Intel Xeon)."]}